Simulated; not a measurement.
{"reaction": "[Ni(H₂O)₆]²⁺ + C₄H₄O₄²⁻ ⇌ [Ni(C₄H₄O₄)(H₂O)₅] + H₂O", "what": "Binding of C₄H₄O₄²⁻, to give Ni(II) with 1 × succinate, at a net charge of 0", "ligand": {"name": "succinate", "as_a_neutral_molecule": "C₄H₆O₄", "SMILES_without_its_movable_protons,_and_with_its_donors_numbered": "[O-:1]C(=[O:2])CCC([O-:3])=[O:4]"}, "about": "An equilibrium in water at 25 °C and infinite dilution, of the sort that decides what wet etches, cleans and polishes dissolve and keep in solution. A complex here has one central atom, and is given in its lowest form found, with whatever number of bound waters that has. Ions and ligands are crossed to fill series, so many of these species would really precipitate, polymerise or react further, or form too slowly to be seen, and none of that is considered.", "series": ["Binding of C₄H₄O₄²⁻, to give M(II) with 1 × succinate, at a net charge of 0", "Binding of L, with a charge of −2, to give Ni(II) with 1 × L, at a net charge of 0", "Binding of C₄H₄O₄²⁻, to give Ni(II) with n × succinate, at a net charge of +2 − 2n"], "method": {"solvent": "There are two models of the water, both inside a continuum. The fuller one gives each solute 12 explicit outer waters, beyond any that are bound to its centre. The other has no outer waters. The continuum has no hydrogen bonds, and hydrates small or highly charged ions too weakly, so without outer waters a reaction that neutralises charge is often too favourable by many powers of ten.", "structures": "The learned potential OrbMol-v2, with a cheap continuum and corrections from DFT, searched the number of bound waters, the donors, the protons' places, the shape and the conformation. The lowest forms were then relaxed in B3LYP-D4 by PySCF, in C-PCM water with SMD's radii, with def2-SVP on H to F, def2-TZVP on heavier atoms (less the main groups' f functions), and diffuse functions on N, chalcogens and halogens. They were ranked by their free energy in ωB97M-V, the main method, less 8 kJ/mol for each bound water, which is our estimate of its gain from outer waters. The lowest was given outer waters, as were any close second and any likely form with one or two more bound waters, which may last only among outer ones. The lowest of those was then taken, by that method and the potential's vibrations, or by DFT's own where those were in doubt. It's used in every method. The model with no outer waters uses the form from which that cluster was begun, which needn't be its own lowest. Except under its clusters, a species is described below as it is with no outer waters.", "outer_waters": "The learned potential searched about 250 arrangements of the outer waters on that form, and B3LYP-D4 relaxed the whole of the likeliest cluster in which the solute keeps its protons and ligands. Its vibrations are from one-sided differences of DFT's forces, less the potential's estimate of their anharmonic error. A solute X has the chemical potential of X(H₂O)₁₂, less that of (H₂O)₁₂ at a twelfth of the liquid's concentration. One minimum so stands for the liquid's many arrangements. Bound waters may come off as it relaxes, which leaves more than 12 outer ones, and those further ones are subtracted at water's own chemical potential. The solute's conformation isn't searched again among the waters, so it may keep an inner hydrogen bond that they would really open. A free ligand, or an ion with only water's ligands, usually has the mean of two or three independent searches. Any CCSD(T) value with outer waters is ωB97M-V's, plus what CCSD(T) changes in the reaction without them, in which each proton is for this counted as H₃O⁺ less H₂O. There is none if a species has another form among the waters.", "free_energies": "All methods share the terms for nuclear motion: a rigid rotor with B3LYP-D4's unscaled harmonic vibrations, from differences of its forces, with Grimme's free-rotor entropy for modes under about 100 cm⁻¹. Small imaginary wavenumbers, which waters' nearly free turns often give, count as real. The terms include the spin's multiplicity and the symmetry number, which for a complex and its clusters is that of its donors on the nearest ideal polyhedron, halved if it's chiral and its ligand isn't. A linear complex has the whole molecule's, if that is larger. Other forms, conformers and orbital degeneracy aren't counted. Solutes are at 1 mol/L, and water is the pure liquid.", "energies": "Final energies are single points by PySCF, in the def2-TZVPD basis with density fitting, in SMD's continuum of water at 25 °C, with SMD18's radii for Br and I and at least 2 Å for each metal. Elements past Kr have def2's scalar-relativistic core potentials, and there is no other relativity, no spin–orbit coupling and no counterpoise correction. The second continuum is C-PCM, with 1.2 times the van der Waals radii (1.32 Å for H, and at least 2.4 Å for metals) and no surface tensions. The values in a vacuum are on the same structures. There most ions with two or more negative charges don't bind their last electrons, which only the basis holds in. Open shells are unrestricted. Several fillings of the centre's open shell were tried where its levels lie close.", "water": "With outer waters, a water molecule's chemical potential is the step from (H₂O)₁₂ to (H₂O)₁₃, by the means of about 16 searches of each. Without them, it's that of one molecule in the continuum, at 55.34 mol/L.", "properties": "Charges, spins and Wiberg's bond orders are of ωB97M-V's orbitals in SMD, in intrinsic atomic orbitals that are built on the free atoms' Hartree–Fock orbitals. The frontier levels are that calculation's too, where the lowest empty one is often a diffuse state, and the dipole is about the centre of mass.", "tests": "Of 464 species that were searched again with twice the starts, 13 came out over 14 kJ/mol lower with outer waters, which is 2.5 powers of ten in a constant, and 13 as much higher. The largest fall was 25 kJ/mol. Of 925 searches of outer waters on ions that had several, 1 ended over 25 kJ/mol above their middle one, or the lower of two. Such a stray is left out, but wouldn't be noticed in a complex with a ligand, which nearly always has only one. In 189 reactions with no outer waters, ωB97M-V/def2-QZVPPD was 2.9 kJ/mol from the main method on average (4.2% of their free energies' mean size). In 189 reactions with no outer waters, ωB97M-V by Psi4 was 0.9 kJ/mol from the main method on average (1.3% of their free energies' mean size).", "runs": "The runs below include those on rival forms, whose warnings needn't apply to the forms that are used."}, "results": [{"model": "with 12 outer waters", "equation": "[Ni(H₂O)₆]²⁺ + C₄H₄O₄²⁻ ⇌ [Ni(C₄H₄O₄)(H₂O)₅] + H₂O", "known_error": "Against 553 binding constants that were measured, or follow from measured constants, ωB97M-V's values with 12 outer waters were 2.5 powers of ten off on average (50% of their mean size), with a mean error of +1.8. The other methods' average misses were: PBE0-D3(BJ) 3.3, r²SCAN-D4 2.9, CCSD(T) 2.5 (on 131). Between like-charged cases that differ only in the ion or the ligand, the 2741 changes were off by 67% of their measured mean size, and 92% of the 1754 of a power of ten or more had the right sign. Within one oxidation state, the 2708 changes were off by 67% of their measured mean size, and 92% of the 1736 of a power of ten or more had the right sign. The check of ωB97M-V, whose marks were 2 powers of ten, 50% and 85%, was missed. For the 172 with a ligand that we class, like this one, as binding by two donors, the mean error was +2.3, with a standard deviation of 1.8. For the 77 with this case's charges, the mean error was +2.1, with a standard deviation of 2.1. For the 43 with this ion, the mean error was +3.4, with a standard deviation of 2.5. For the 3 with this ligand, the mean error was +3.5.", "scatter": "Independent searches of one solute's outer waters scatter by about 6 kJ/mol, which here is a standard deviation of about 1.3 in the value.", "log₁₀ K of binding": {"ωB97M-V": 7.0, "PBE0-D3(BJ)": 7.6, "r²SCAN-D4": 7.5}, "agreement": "The 3 methods agree in sign, and span 0.6, or 9% of ωB97M-V's value. They share the structures and the model of the water, whose errors aren't in that spread."}, {"model": "with no outer waters", "equation": "[Ni(H₂O)₆]²⁺ + C₄H₄O₄²⁻ ⇌ [Ni(C₄H₄O₄)(H₂O)₅] + H₂O", "known_error": "Against 553 binding constants that were measured, or follow from measured constants, ωB97M-V's values with no outer waters were 9.3 powers of ten off on average (185% of their mean size), with a mean error of +9.3. The other methods' average misses were: PBE0-D3(BJ) 10.0, r²SCAN-D4 10.1, LC-ωPBE-D3(BJ) 10.4, CCSD(T) 9.1 (on 188). Between like-charged cases that differ only in the ion or the ligand, the 2741 changes were off by 121% of their measured mean size, and 93% of the 1754 of a power of ten or more had the right sign. Within one oxidation state, the 2708 changes were off by 120% of their measured mean size, and 93% of the 1736 of a power of ten or more had the right sign. The check of ωB97M-V, whose marks were 2 powers of ten, 50% and 85%, was missed. For the 172 with a ligand that we class, like this one, as binding by two donors, the mean error was +9.8, with a standard deviation of 4.6. For the 77 with this case's charges, the mean error was +10.2, with a standard deviation of 3.4. For the 43 with this ion, the mean error was +9.3, with a standard deviation of 5.4. For the 3 with this ligand, the mean error was +10.1.", "log₁₀ K of binding": {"ωB97M-V": 13.6, "PBE0-D3(BJ)": 14.2, "r²SCAN-D4": 15.5, "LC-ωPBE-D3(BJ)": 13.2}, "agreement": "The 4 methods agree in sign, and span 2.3, or 17% of ωB97M-V's value. They share the structures and the model of the water, whose errors aren't in that spread.", "in_another_continuum": {"ωB97M-V in C-PCM": 22.1}}], "free_energy's_parts_kJ_per_mol": {"ωB97M-V energy in a vacuum": -1646.3, "ωB97M-V SMD solvation": 1537.9, "B3LYP-D4 nuclear motion, with spin and symmetry": 31.0, "total with no outer waters": -77.4, "ωB97M-V change to the model with outer waters": 37.6, "total with 12 outer waters": -39.8}, "species": [{"species": "[Ni(H₂O)₆]²⁺", "spin": "triplet", "spins_tried": ["triplet"], "ωB97M-V_⟨S²⟩": 2.003, "coordination_number": 6, "shape": "octahedral", "bonds_to_the_centre": [{"donor": "H₂O", "B3LYP-D4_lengths_Å": [2.083, 2.084, 2.085, 2.086, 2.086, 2.088], "ωB97M-V_bond_orders": [0.17, 0.17, 0.17, 0.17, 0.17, 0.16]}], "ωB97M-V_charges_e": {"Ni": 1.42, "H₂O, on average": 0.1}, "ωB97M-V_spin_on_the_centre": 1.78, "most_positive_proton": {"on": "O", "ωB97M-V_charge_e": 0.436, "B3LYP-D4_bond_length_Å": 0.972}, "ωB97M-V_levels_eV": {"highest filled": -11.33, "lowest empty": 0.349}, "ωB97M-V_dipole_D": 3.65, "ωB97M-V_SMD_solvation_energy_kJ_per_mol": -916.6, "B3LYP-D4_zero_point_energy_kJ_per_mol": 390.5, "B3LYP-D4_symmetric_stretch_of_the_bonds_to_the_centre_cm⁻¹": 361, "symmetry_number": 24, "searched": {"relaxations by the learned potential": 264, "constitutions ranked by DFT": 7, "forms that DFT began to relax": 5}, "its_clusters_with_outer_waters": [{"hydrogen_bonds_given_to_the_outer_waters": 12, "hydrogen_bonds_taken_from_them": 6, "ωB97M-V_charge_on_them_e": 0.51, "B3LYP-D4_bonds_to_the_centre_Å": {"H₂O": [2.1, 2.103, 2.104, 2.112, 2.113, 2.114]}, "ωB97M-V_chemical_potential_less_that_with_no_outer_waters_kJ_per_mol": -19.2}, {"hydrogen_bonds_given_to_the_outer_waters": 12, "hydrogen_bonds_taken_from_them": 5, "ωB97M-V_charge_on_them_e": 0.55, "B3LYP-D4_bonds_to_the_centre_Å": {"H₂O": [2.098, 2.099, 2.101, 2.102, 2.119, 2.124]}, "ωB97M-V_chemical_potential_less_that_with_no_outer_waters_kJ_per_mol": -19.9}, {"hydrogen_bonds_given_to_the_outer_waters": 12, "hydrogen_bonds_taken_from_them": 5, "ωB97M-V_charge_on_them_e": 0.56, "B3LYP-D4_bonds_to_the_centre_Å": {"H₂O": [2.079, 2.094, 2.108, 2.108, 2.121, 2.14]}, "ωB97M-V_chemical_potential_less_that_with_no_outer_waters_kJ_per_mol": -19.3}]}, {"species": "C₄H₄O₄²⁻", "spin": "singlet", "ωB97M-V_most_negative_donor's_charge_e": -0.8, "ωB97M-V_levels_eV": {"highest filled": -9.354, "lowest empty": 1.169}, "ωB97M-V_dipole_D": 8.32, "ωB97M-V_SMD_solvation_energy_kJ_per_mol": -891.3, "B3LYP-D4_zero_point_energy_kJ_per_mol": 209.6, "symmetry_number": 2, "searched": {"relaxations by the learned potential": 176, "constitutions ranked by DFT": 1, "forms that DFT began to relax": 3}, "its_clusters_with_outer_waters": [{"hydrogen_bonds_given_to_the_outer_waters": 0, "hydrogen_bonds_taken_from_them": 10, "ωB97M-V_charge_on_them_e": -0.64, "ωB97M-V_chemical_potential_less_that_with_no_outer_waters_kJ_per_mol": -41.9}, {"hydrogen_bonds_given_to_the_outer_waters": 0, "hydrogen_bonds_taken_from_them": 11, "ωB97M-V_charge_on_them_e": -0.68, "ωB97M-V_chemical_potential_less_that_with_no_outer_waters_kJ_per_mol": -43.7}, {"hydrogen_bonds_given_to_the_outer_waters": 0, "hydrogen_bonds_taken_from_them": 8, "ωB97M-V_charge_on_them_e": -0.6, "ωB97M-V_chemical_potential_less_that_with_no_outer_waters_kJ_per_mol": -40.7}]}, {"species": "[Ni(C₄H₄O₄)(H₂O)₅]", "spin": "triplet", "spins_tried": ["triplet"], "ωB97M-V_⟨S²⟩": 2.003, "coordination_number": 6, "shape": "octahedral", "opposite_each_other": ["H₂O and H₂O", "H₂O and H₂O", "H₂O and carboxyl O of C₄H₄O₄"], "bonds_to_the_centre": [{"donor": "carboxyl O of C₄H₄O₄", "B3LYP-D4_lengths_Å": [2.04], "ωB97M-V_bond_orders": [0.19]}, {"donor": "H₂O", "B3LYP-D4_lengths_Å": [2.089, 2.092, 2.093, 2.108, 2.109], "ωB97M-V_bond_orders": [0.17, 0.17, 0.17, 0.15, 0.15]}], "ωB97M-V_charges_e": {"Ni": 1.39, "C₄H₄O₄": -1.59, "H₂O, on average": 0.04}, "ωB97M-V_spin_on_the_centre": 1.78, "most_positive_proton": {"on": "O", "ωB97M-V_charge_e": 0.433, "B3LYP-D4_bond_length_Å": 0.971}, "ωB97M-V_levels_eV": {"highest filled": -9.822, "lowest empty": 0.594}, "ωB97M-V_dipole_D": 17.33, "ωB97M-V_SMD_solvation_energy_kJ_per_mol": -239.2, "B3LYP-D4_zero_point_energy_kJ_per_mol": 545.1, "symmetry_number": 4, "searched": {"relaxations by the learned potential": 220, "constitutions ranked by DFT": 32, "forms that DFT began to relax": 7}, "other_forms": [{"form": "[Ni(C₄H₄O₄)(H₂O)₄]", "spin": "triplet", "shape": "octahedral", "donors": {"carboxyl O of C₄H₄O₄": 2, "H₂O": 4}, "free_energy_above_it_with_no_outer_waters_kJ_per_mol": {"ωB97M-V": 7.4, "PBE0-D3(BJ)": 10.9, "r²SCAN-D4": 13.1, "LC-ωPBE-D3(BJ)": 7.1}}], "B3LYP-D4_harmonic_wavenumbers_cm⁻¹": "35 59 64 76 86 108 122 130 131 137 145 154 167 184 210 219 237 244 267 274 294 336 348 351 370 375 382 435 448 453 463 549 577 580 582 604 611 625 638 683 715 858 874 880 911 967 997 1011 1052 1177 1218 1309 1337 1390 1417 1440 1449 1529 1556 1576 1578 1596 1601 1610 3047 3048 3057 3105 3121 3168 3234 3750 3752 3798 3799 3802 3825 3827", "B3LYP-D4_atoms_Å": "Ni 0.000 0.000 0.000; O 0.024 -0.137 2.036; C -0.636 0.614 2.826; O -0.807 1.848 2.639; C -1.261 -0.044 4.048; C -1.331 -1.571 3.950; C -1.884 -2.048 2.608; O -1.334 -3.039 2.043; O -2.864 -1.415 2.110; H -2.260 0.398 4.181; H -0.674 0.254 4.933; H -1.990 -1.955 4.746; H -0.342 -2.024 4.103; O 0.062 -2.090 -0.065; O -0.041 0.120 -2.104; O 0.016 2.083 0.154; O 2.108 0.026 -0.068; O -2.092 -0.060 -0.054; H -0.474 -2.499 0.670; H -0.308 -2.448 -0.887; H 0.705 -0.320 -2.542; H -0.837 -0.280 -2.489; H -0.642 2.519 -0.410; H -0.307 2.188 1.101; H 2.491 -0.780 -0.451; H 2.472 0.757 -0.593; H -2.478 0.826 0.032; H -2.448 -0.581 0.721", "its_clusters_with_outer_waters": [{"hydrogen_bonds_given_to_the_outer_waters": 6, "hydrogen_bonds_taken_from_them": 7, "ωB97M-V_charge_on_them_e": 0.02, "B3LYP-D4_bonds_to_the_centre_Å": {"carboxyl O of C₄H₄O₄": [2.071], "H₂O": [2.079, 2.091, 2.102, 2.103, 2.131]}, "ωB97M-V_chemical_potential_less_that_with_no_outer_waters_kJ_per_mol": -33.0}], "the_first_cluster's_B3LYP-D4_atoms_Å": "Ni 0.000 0.000 0.000; O 0.119 -0.115 2.065; C -0.700 0.435 2.874; O -1.164 1.594 2.709; C -1.145 -0.379 4.076; C -0.700 -1.842 4.041; C -1.012 -2.554 2.733; O -0.140 -3.309 2.218; O -2.152 -2.370 2.192; H -2.239 -0.287 4.139; H -0.752 0.113 4.981; H -1.219 -2.392 4.845; H 0.377 -1.931 4.233; O 0.319 -2.048 -0.168; O -0.014 0.095 -2.101; O -0.430 2.050 0.178; O 2.039 0.460 -0.058; O -2.077 -0.457 0.128; H 0.151 -2.552 0.660; H -0.263 -2.472 -0.846; H 0.662 -0.563 -2.417; H -0.882 -0.199 -2.458; H -1.183 2.327 -0.366; H -0.748 2.083 1.124; H 2.584 -0.356 -0.174; H 2.215 1.022 -0.852; H -2.651 0.241 0.547; H -2.145 -1.220 0.747; O 3.524 0.261 -4.023; H 3.308 0.350 -4.963; H 2.985 -0.504 -3.704; O -3.680 1.238 1.499; H -2.931 1.549 2.046; H -4.054 0.484 2.017; O -1.378 -3.326 -1.908; H -1.936 -3.703 -1.181; H -1.890 -2.566 -2.262; O -2.796 -4.187 0.257; H -2.562 -3.526 0.962; H -3.757 -4.122 0.160; O 2.661 -0.364 3.140; H 1.768 -0.234 2.747; H 3.247 0.193 2.604; O 0.788 -4.015 -3.415; H 0.515 -4.146 -4.336; H -0.049 -3.865 -2.913; O -4.419 -1.042 2.883; H -5.122 -1.557 2.459; H -3.585 -1.546 2.700; O 2.133 1.988 -2.352; H 2.673 1.467 -2.993; H 1.230 1.642 -2.479; O 1.984 -1.628 -2.799; H 2.447 -1.818 -1.954; H 1.607 -2.494 -3.094; O 3.362 -1.927 -0.354; H 4.331 -1.934 -0.355; H 3.087 -2.380 0.486; O -2.544 -0.904 -2.501; H -3.359 -0.586 -2.914; H -2.616 -0.715 -1.533; O 2.629 -2.939 2.094; H 1.666 -3.115 2.195; H 2.750 -2.068 2.538"}], "run_times": ["a search by a learned potential (OrbMol-v2, with a cheap continuum), with single points by B3LYP-D4 in C-PCM water in PySCF, 3 runs (3 to 19 atoms): 18 to 114 s each on 8 vCPUs (AMD EPYC, Intel Xeon).", "relaxation of the likeliest forms by B3LYP-D4 in C-PCM water, in PySCF (19 atoms): 481 s on 8 vCPUs (AMD EPYC).", "a search by a learned potential (OrbMol-v2, with a cheap continuum), with single points and forces by B3LYP-D4 in C-PCM water in PySCF (19 atoms): 189 s on 8 vCPUs (AMD EPYC).", "relaxation of the likeliest forms by B3LYP-D4 in C-PCM water, in PySCF, 2 runs (3 to 12 atoms): 17 to 123 s each on 4 vCPUs (AMD EPYC).", "vibrations by B3LYP-D4 in C-PCM water, in PySCF, 2 runs (3 to 12 atoms): 5 to 228 s each on 4 vCPUs (AMD EPYC, Intel Xeon).", "def2-TZVPD single points in PySCF, in four functionals in SMD water, and in ωB97M-V also in C-PCM and a vacuum, 7 runs (3 to 19 atoms): 11 to 470 s each on 4 vCPUs (AMD EPYC).", "vibrations by B3LYP-D4 in C-PCM water, in PySCF, 2 runs (19 to 25 atoms): 258 to 1,407 s each on 16 vCPUs (AMD EPYC).", "a search of outer waters by a learned potential (OrbMol-v2, with a cheap continuum), 7 runs (48 to 64 atoms): 633 to 1,453 s each on 32 vCPUs (AMD EPYC, Intel Xeon).", "relaxation with outer waters by B3LYP-D4 in C-PCM water, in PySCF, 6 runs (48 to 55 atoms): 510 to 1,517 s each on 16 vCPUs (AMD EPYC, Intel Xeon).", "vibrations with outer waters by B3LYP-D4 in C-PCM water, in PySCF, 21 runs (48 to 64 atoms): 997 to 3,565 s each on 32 vCPUs (AMD EPYC, Intel Xeon).", "def2-TZVPD single points in PySCF, in three functionals in SMD water, 6 runs (48 to 55 atoms): 752 to 1,486 s each on 16 vCPUs (AMD EPYC, Intel Xeon).", "a search by a learned potential (OrbMol-v2, with a cheap continuum), with single points and forces by B3LYP-D4 in C-PCM water in PySCF (28 atoms): 1,025 s on 16 vCPUs (Intel Xeon).", "relaxation of the likeliest forms by B3LYP-D4 in C-PCM water, in PySCF (28 atoms): 1,211 s on 16 vCPUs (Intel Xeon).", "def2-TZVPD single points in PySCF, in four functionals in SMD water, and in ωB97M-V also in C-PCM and a vacuum, 4 runs (25 to 28 atoms): 854 to 1,430 s each on 8 vCPUs (AMD EPYC).", "vibrations by B3LYP-D4 in C-PCM water, in PySCF (28 atoms): 1,087 s on 32 vCPUs (AMD EPYC).", "relaxation with outer waters by B3LYP-D4 in C-PCM water, in PySCF (64 atoms): 1,353 s on 32 vCPUs (AMD EPYC).", "def2-TZVPD single points in PySCF, in three functionals in SMD water (64 atoms): 1,700 s on 32 vCPUs (Intel Xeon)."]}